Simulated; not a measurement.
{"defect": "interstitial O", "place": "0.1 Å into the monolayer MoS₂ from interface 2, monolayer MoS₂ over amorphous HfO₂", "stack": "amorphous HfO₂ on monolayer MoS₂", "series": ["interstitial O in a stack of amorphous HfO₂ on monolayer MoS₂, by its depth at interface 2, monolayer MoS₂ over amorphous HfO₂"], "model": "The clean cell has 198 atoms and is 12.7 × 11.0 Å in the plane. It repeats 6 Å of monolayer MoS₂ and 13 Å of amorphous HfO₂, with no vacuum. The periodic stack alternates unstrained monolayer MoS₂ with amorphous HfO₂, whose outermost O atoms are 11 Å apart, across van der Waals gaps. One S atom has a weak bond of 2.9 Å to an exposed Hf. The oxide's faces have 2.9 hydroxyl groups per nm². The oxide was melted and quenched alone, between flat walls, on the learned potential NEP89, and then annealed on the learned potential PET-MAD, while a restraint kept the film from polarising along the normal. This one was chosen from 8 that r²SCAN+rVV10 relaxed, by their energies, gaps, built-in fields and odd coordinations. r²SCAN+rVV10 aged it by keeping whichever of 252 local disturbances lowered it without ordering the glass further, and relaxed its atoms and its period. It is one model of many possible local structures.", "method": "Plane-wave PAW DFT in our DFT code, with waves that fade out about a cutoff of 510 eV and end at 561, the one k-point (¼, ¼, ¼) and 0.01 eV of Gaussian smearing. The meta-GGA r²SCAN and the screened hybrid HSE06 each relaxed all the atoms, at a fixed lattice. In this stack r²SCAN has rVV10 and HSE06 has D3(BJ), and the others have no dispersion. In the model that corrects for periodic images, the sheet has its bulk crystal's permittivities over one layer's spacing, and a further 0.6 Å of vacuum, with smoothed edges, parts it from the insulator on each side. That width was fitted to the far atoms' potentials in 58 charged states of such stacks with glasses, and in five with h-BN. The learned potential PET-MAD, which knows no charge, relaxed 120 starts near this site and proposed 32 forms. Rough neutral single points, and then the relaxed states' orbitals, suggested which charges could be stable with the Fermi level between about -0.9 and 3.7 eV on HSE06's scale below. No charge past ±4 was tried, nor past ±2 in a cell that differs from the clean one only by an O atom or an added H. r²SCAN relaxed the likeliest forms, and some that were built by rule, with the charge +1, 0, −1 or −2. In each charge that it held, it also relaxed any new form among the lowest two that another learned potential found from those forms and 32 or more distortions. That search had two rounds, whose starts and forms are counted together, repeats included. The second had more and other distortions, and handed up to twice as many forms to r²SCAN. HSE06 relaxed the lowest of them and further starts, with the charge +2, +1, 0, −1 or −2. Each charge's lowest state was then solved again, in every functional, with a free spin and a search for lower electronic states. A charge counts only if it stays at the defect. Its periodic images are removed by this study's own solution of Komsa and Pasquarello's model, with a Gaussian charge and a fitted dipole between layers of calculated permittivity, lined up at the far atoms. As a check, HSE06 relaxed each state again in a cell of twice the area, without that search. A layer's band edges are calculated apart, in the same functional on a k-mesh, and lined up by the potential at its inner atoms. They are the bulk material's, and lack a thin layer's confinement, though a monolayer's are those of the lone sheet. A crystal's have r²SCAN's shift from spin–orbit coupling, which nothing else has, and a glass's lie in the tails of its bands. No energy has vibrations or temperature.", "known_errors": "Against 10 measured levels of dangling bonds at Si and SiC under SiO₂, HSE06 was 0.58 eV off on average (28% of the gap). That failed our check, as it did no better between like cases than predicting no change. On Si its +1/0 levels were on average 0.31 eV too low (28%), and its 0/−1 levels 0.13 eV too high (12%). On SiC those of a C adatom over a second-layer C, which may not be the measured centre, were 2.01 eV too high (62%). Against 46 measured levels of main-group defects in bulk crystals, placed in the middle of such stacks' channels, HSE06 gave a value for 43, and was 0.13 eV off on average (7% of the gap). That missed our marks, but beat predicting no change between like cases. Against 24 measured levels of transition metals placed likewise, HSE06 was 0.18 eV off on average (13% of the gap). That passed our check. Against 9 measured levels in insulators, which are less surely assigned, HSE06 gave a value for 7, and was 0.54 eV off on average (8% of the insulator's calculated gap), mostly too low. That missed our marks, but beat predicting no change between like cases. Against 36 measured valence offsets at insulators, HSE06 was 0.73 eV off on average (36% of their size), mostly too low. That missed our marks, but beat predicting no change between like cases. HSE06's isotropic hyperfine couplings were a median of 22% from 9 measured ones. That missed our marks, but beat predicting no change between like cases. A 4×4 k-mesh moved r²SCAN's formation energies of seven defects by up to 0.03 eV (about 1%) in a stack on Si that is 12 Å wide, and a Si vacancy's by 0.18 eV (about 5%) in one of 11 Å. The search for forms had one round unless the method says two, and it can miss a lower one, above all in a glass. After one round, a harder search put some charge over 0.1 eV lower in r²SCAN in 18 of 70 random defects, by 0.55 eV on average (19% of those formation energies) and up to 1.3. After two, a third round did so in 8 of 50 others, by 0.47 eV on average (23% of those formation energies) and up to 1.0. A state with fewer than two unpaired electrons had our DFT code's light search for lower electronic states, and its standard one lowered none of 180 such states. In 139 defects, VASP's r²SCAN levels on the same structures differed by 0.02 eV on average (0.8% of the first layer's HSE06 gap).", "notes": ["In charge 0 the atoms ended in different forms in HSE06 and r²SCAN, so part of their difference is one of structure.", "In HSE06's charge +1 and 0 the whole sheet has slid along the film, as only so small a cell allows. That is in its energy.", "In HSE06's charge −2 one of the stack's own H atoms has left its bond (O97–H198), which makes another defect. Its energy and levels include that reaction.", "In HSE06's charge +2, +1 and 0 the added atom has displaced one of the stack's own, which leaves O136 as the interstitial. ", "In HSE06's charge −2 the added atom has pushed one of the stack's own over 2 Å away. The place given is the added atom's, and the trap may lie several Å from it.", "The defect may have further levels in its own layer's wider gap, since a charge whose orbital lies in the bands of monolayer MoS₂ can't be kept on it here.", "In charge −1 it lies 1.8 Å into the amorphous HfO₂ from interface 2, monolayer MoS₂ over amorphous HfO₂.", "In charge −2 it lies 2.1 Å into the amorphous HfO₂ from interface 2, monolayer MoS₂ over amorphous HfO₂.", "At a level outside the gap of monolayer MoS₂, one of the two charges would in time give its carrier to those bands. It stays at the defect here, since this thin cell's gap is wider or its own atoms hold it."], "conventions": "Edges, levels and orbitals count from each functional's own valence edge of monolayer MoS₂, where that layer comes nearest to the defect. A formation energy has the Fermi level there, and exchanges atoms with O₂ molecules. Atoms keep their numbers in the clean stack. The near atoms' places count from the defect's centre, with z across the layers. Each is at its periodic image nearest that, so a bond may cross the cell's edge. An IAO charge is an atom's charge in our DFT code's intrinsic atomic orbitals. A distortion leaves out any shift of the whole sheet against the film.", "band_edges_eV": {"HSE06": {"monolayer MoS₂": {"valence": 0.0, "conduction": 2.12}, "amorphous HfO₂": {"valence": -0.9, "conduction": 4.65}}, "HISS": {"monolayer MoS₂": {"valence": 0.0, "conduction": 2.14}, "amorphous HfO₂": {"valence": -1.32, "conduction": 5.03}}, "TASK": {"monolayer MoS₂": {"valence": 0.0, "conduction": 1.76}, "amorphous HfO₂": {"valence": -0.41, "conduction": 4.91}}, "r²SCAN": {"monolayer MoS₂": {"valence": 0.0, "conduction": 1.73}, "amorphous HfO₂": {"valence": -0.49, "conduction": 3.92}}}, "lowest held charges as the Fermi level rises through the gap of monolayer MoS₂": {"HSE06": ["+2", "0", "−2"], "HISS": ["+2", "0", "−2"], "TASK": ["+2", "0"]}, "charge_transition_levels": [{"charges": "+2/+1", "eV": {"HSE06": 1.12, "HISS": 1.31, "TASK": 0.66}, "against monolayer MoS₂": {"in the gap": ["HSE06", "HISS", "TASK"]}, "in_HSE06": {"both_charges_can_be_the_lowest": false, "note": "The two charges differ in their bonds, so the distortion and any relaxation energy include that rebonding, which may have a barrier.", "from the edges of monolayer MoS₂, eV": {"over_valence": 1.12, "under_conduction": 1.0}, "from the edges of amorphous HfO₂, eV": {"over_valence": 2.02, "under_conduction": 3.53}, "eV in a cell of twice the area": 1.2}}, {"charges": "+2/0", "eV": {"HSE06": 0.61, "HISS": 0.72, "TASK": 0.24}, "against monolayer MoS₂": {"in the gap": ["HSE06", "HISS", "TASK"]}, "in_HSE06": {"both_charges_can_be_the_lowest": true, "mass_weighted_distortion_angstrom_root_u": 9.6, "note": "The two charges differ in their bonds, so the distortion and any relaxation energy include that rebonding, which may have a barrier.", "from the edges of monolayer MoS₂, eV": {"over_valence": 0.61, "under_conduction": 1.51}, "from the edges of amorphous HfO₂, eV": {"over_valence": 1.51, "under_conduction": 4.04}, "eV in a cell of twice the area": 0.65}}, {"charges": "+1/0", "eV": {"HSE06": 0.11, "HISS": 0.13, "TASK": -0.18}, "against monolayer MoS₂": {"in the gap": ["HSE06", "HISS"], "under the valence edge": ["TASK"]}, "in_HSE06": {"both_charges_can_be_the_lowest": false, "mass_weighted_distortion_angstrom_root_u": 3.8, "from the edges of monolayer MoS₂, eV": {"over_valence": 0.11, "under_conduction": 2.01}, "from the edges of amorphous HfO₂, eV": {"over_valence": 1.01, "under_conduction": 4.55}, "at the fixed atoms of charge +1": {"vertical_level_eV": 1.75, "relaxation_energy_eV": 1.65}, "eV in a cell of twice the area": 0.1}}, {"charges": "0/−1", "eV": {"HSE06": 2.77, "HISS": 2.92, "TASK": 2.71, "r²SCAN": 2.19}, "against monolayer MoS₂": {"over the conduction edge": ["HSE06", "HISS", "TASK", "r²SCAN"]}, "in_HSE06": {"both_charges_can_be_the_lowest": false, "mass_weighted_distortion_angstrom_root_u": 11.8, "note": "The two charges differ in their bonds, so the distortion and any relaxation energy include that rebonding, which may have a barrier.", "from the edges of monolayer MoS₂, eV": {"over_valence": 2.77, "under_conduction": -0.65}, "from the edges of amorphous HfO₂, eV": {"over_valence": 3.67, "under_conduction": 1.88}, "eV in a cell of twice the area": 2.8}}, {"charges": "0/−2", "eV": {"HSE06": 1.95, "HISS": 2.09, "TASK": 1.88, "r²SCAN": 1.45}, "against monolayer MoS₂": {"in the gap": ["HSE06", "HISS", "r²SCAN"], "over the conduction edge": ["TASK"]}, "in_HSE06": {"both_charges_can_be_the_lowest": true, "mass_weighted_distortion_angstrom_root_u": 24.5, "note": "The two charges differ in their bonds, so the distortion and any relaxation energy include that rebonding, which may have a barrier.", "from the edges of monolayer MoS₂, eV": {"over_valence": 1.95, "under_conduction": 0.17}, "from the edges of amorphous HfO₂, eV": {"over_valence": 2.85, "under_conduction": 2.7}, "eV in a cell of twice the area": 1.97}}, {"charges": "−1/−2", "eV": {"HSE06": 1.13, "HISS": 1.26, "TASK": 1.05, "r²SCAN": 0.71}, "against monolayer MoS₂": {"in the gap": ["HSE06", "HISS", "TASK", "r²SCAN"]}, "in_HSE06": {"both_charges_can_be_the_lowest": false, "mass_weighted_distortion_angstrom_root_u": 22.3, "note": "The two charges differ in their bonds, so the distortion and any relaxation energy include that rebonding, which may have a barrier.", "from the edges of monolayer MoS₂, eV": {"over_valence": 1.13, "under_conduction": 0.99}, "from the edges of amorphous HfO₂, eV": {"over_valence": 2.03, "under_conduction": 3.52}, "eV in a cell of twice the area": 1.14}}], "U = E(q+1) + E(q−1) − 2E(q), in eV, by q": {"+1": {"HSE06": -1.02, "HISS": -1.18, "TASK": -0.84}, "0": {"HSE06": 2.66, "HISS": 2.79, "TASK": 2.89}, "−1": {"HSE06": -1.64, "HISS": -1.66, "TASK": -1.66, "r²SCAN": -1.48}}, "charge_states": [{"charge": "+2", "formation_energy_eV": {"HSE06": -1.98, "HISS": -2.03}, "in_HSE06": {"net_spin_moment_mu_B": 0, "atoms": [{"atom": "O199", "bonds_angstrom": {"Hf76": 2.006, "Hf81": 2.024, "Hf82": 2.574}, "bond_angles_degrees": [84.7, 134.5, 136.2], "iao_charge": -0.78}, {"atom": "Hf49", "bonds_angstrom": {"O131": 2.012, "O152": 2.095, "O96": 2.113, "O115": 2.114, "O134": 2.172, "O109": 2.181}, "iao_charge": 1.59, "iao_charge_in_the_clean_stack": 1.61}, {"atom": "O189", "bonds_angstrom": {"H196": 0.957, "Hf81": 2.131, "Hf82": 2.165}, "bond_angles_degrees": [93.3, 123.3, 125.0], "iao_charge": -0.76, "iao_charge_in_the_clean_stack": -0.79}, {"atom": "Hf76", "bonds_angstrom": {"O117": 1.996, "O199": 2.006, "O140": 2.033, "O135": 2.118, "O181": 2.166, "O136": 2.31}, "iao_charge": 1.58, "iao_charge_in_the_clean_stack": 1.6}, {"atom": "O147", "bonds_angstrom": {"O165": 1.423, "Hf61": 2.135, "Hf81": 2.172}, "bond_angles_degrees": [101.8, 110.3, 139.3], "iao_charge": -0.43, "iao_charge_in_the_clean_stack": -0.76}, {"atom": "Hf81", "bonds_angstrom": {"O199": 2.024, "O97": 2.083, "O142": 2.121, "O189": 2.131, "O163": 2.158, "O147": 2.172, "O96": 2.272}, "iao_charge": 1.55, "iao_charge_in_the_clean_stack": 1.51}, {"atom": "O136", "bonds_angstrom": {"S14": 1.492, "Hf76": 2.31}, "bond_angles_degrees": [174.1], "iao_charge": -0.83, "iao_charge_in_the_clean_stack": -0.84}, {"atom": "Hf82", "bonds_angstrom": {"O146": 2.034, "O142": 2.039, "O103": 2.056, "O189": 2.165, "O131": 2.174, "O125": 2.332, "O199": 2.574}, "iao_charge": 1.59, "iao_charge_in_the_clean_stack": 1.57}], "new_bonds_angstrom": {"S14–O136": 1.49, "Hf76–O199": 2.01, "Hf81–O199": 2.02, "Hf82–O199": 2.57, "O147–O165": 1.42}, "broken_bonds_angstrom": {"Hf49–O189": 3.29, "Hf76–O147": 3.35, "Hf81–O136": 4.41, "Hf82–O136": 4.96}, "largest_move_of_a_host_atom_angstrom": {"within 5 Å": 2.91, "beyond": 0.48}, "included_correction_for_periodic_images_eV": 0.17, "near_atoms_angstrom": {"O199": [0.06, -0.45, -0.25], "Hf76": [2.03, -0.76, -0.39], "Hf82": [-1.47, 1.6, -0.51], "Hf81": [-1.62, -1.52, -0.64], "O189": [-2.21, -0.01, 0.74], "O146": [0.35, 2.51, -0.42], "O142": [-1.82, 0.17, -1.91], "O136": [1.95, -1.07, 1.9], "O135": [2.66, 1.11, -1.15], "H196": [-3.05, 0.02, 1.2], "O117": [2.03, -1.11, -2.36], "O147": [-0.24, -3.18, -0.88], "O164": [0.51, 1.11, -3.29], "S16": [0.48, 1.52, 3.27], "S44": [-1.11, -1.29, 3.29], "O140": [2.73, -2.66, -0.15], "O163": [-1.57, -2.22, -2.68], "Hf80": [-0.71, -0.5, -3.79], "O103": [-1.57, 3.01, -2.0], "O97": [-2.71, -2.83, 0.56], "O131": [-3.63, 1.86, -0.51], "S14": [2.04, -1.2, 3.38], "O181": [4.16, -0.63, -0.01], "O125": [-1.98, 3.7, 0.38], "O96": [-3.81, -1.54, -1.27], "O165": [0.14, -4.37, -0.2], "Hf61": [-0.19, -3.81, -2.92], "Hf49": [-4.69, 0.38, -1.38], "O134": [-4.56, -0.24, -3.46], "O109": [-6.02, 0.81, 0.29], "O152": [6.25, -0.76, -1.51], "O115": [-6.05, 1.8, -2.16]}}, "change of HSE06's formation energy in a cell of twice the area, eV": -0.06}, {"charge": "+1", "formation_energy_eV": {"HSE06": -0.86, "HISS": -0.72}, "in_HSE06": {"net_spin_moment_mu_B": 1, "atoms": [{"atom": "O199", "bonds_angstrom": {"Hf76": 2.08, "Hf81": 2.114, "Hf82": 2.236}, "bond_angles_degrees": [88.5, 118.0, 148.1], "iao_charge": -0.77}, {"atom": "O147", "bonds_angstrom": {"Hf81": 2.098, "Hf61": 2.235, "Hf76": 2.352}, "bond_angles_degrees": [104.3, 107.6, 136.3], "iao_charge": -0.56, "iao_charge_in_the_clean_stack": -0.76}, {"atom": "O165", "bonds_angstrom": {"Hf90": 2.119, "Hf68": 2.134, "Hf61": 2.176}, "bond_angles_degrees": [100.3, 101.3, 104.1], "iao_charge": -0.69, "iao_charge_in_the_clean_stack": -0.78}, {"atom": "Hf49", "bonds_angstrom": {"O131": 2.01, "O115": 2.101, "O152": 2.107, "O96": 2.112, "O134": 2.174, "O109": 2.191}, "iao_charge": 1.58, "iao_charge_in_the_clean_stack": 1.61}, {"atom": "O189", "bonds_angstrom": {"H196": 0.957, "Hf81": 2.125, "Hf82": 2.193}, "bond_angles_degrees": [89.4, 118.2, 125.9], "iao_charge": -0.76, "iao_charge_in_the_clean_stack": -0.79}, {"atom": "Hf81", "bonds_angstrom": {"O142": 2.065, "O97": 2.081, "O147": 2.098, "O199": 2.114, "O189": 2.125, "O163": 2.165, "O96": 2.318}, "iao_charge": 1.54, "iao_charge_in_the_clean_stack": 1.51}, {"atom": "O136", "bonds_angstrom": {"S14": 1.49, "Hf76": 2.322}, "bond_angles_degrees": [171.9], "iao_charge": -0.83, "iao_charge_in_the_clean_stack": -0.84}, {"atom": "Hf82", "bonds_angstrom": {"O146": 2.027, "O103": 2.051, "O142": 2.092, "O189": 2.193, "O131": 2.228, "O199": 2.236, "O125": 2.351}, "iao_charge": 1.56, "iao_charge_in_the_clean_stack": 1.57}], "new_bonds_angstrom": {"S14–O136": 1.49, "Hf76–O199": 2.08, "Hf81–O199": 2.11, "Hf82–O199": 2.24}, "broken_bonds_angstrom": {"Hf49–O189": 3.3, "Hf81–O136": 4.27, "Hf82–O136": 4.85}, "largest_move_of_a_host_atom_angstrom": {"within 5 Å": 2.82, "beyond": 0.51}, "hirshfeld_spins": {"O147": 0.56, "O165": 0.27, "O199": 0.09}, "hyperfine_couplings_MHz": [{"atom": "O147", "isotope": "O-17", "isotropic": -72.7, "principal_values": [-269.1, 24.9, 26.3]}, {"atom": "O165", "isotope": "O-17", "isotropic": -97.0, "principal_values": [-194.0, -49.1, -47.9]}, {"atom": "O199", "isotope": "O-17", "isotropic": -12.7, "principal_values": [-44.6, 3.0, 3.4]}, {"atom": "Hf68", "isotope": "Hf-177", "isotropic": 14.5, "principal_values": [9.4, 10.0, 23.9]}], "included_correction_for_periodic_images_eV": 0.03, "near_atoms_angstrom": {"O199": [0.03, -0.09, -0.23], "Hf76": [1.96, -0.83, -0.41], "Hf82": [-1.39, 1.62, -0.49], "Hf81": [-1.57, -1.41, -0.65], "O189": [-2.21, 0.03, 0.78], "O147": [0.27, -2.36, -0.98], "O146": [0.39, 2.59, -0.41], "O142": [-1.84, 0.18, -1.94], "O136": [1.84, -1.1, 1.9], "O135": [2.66, 1.12, -1.13], "H196": [-3.1, 0.13, 1.12], "O117": [2.18, -1.06, -2.36], "O164": [0.52, 1.08, -3.28], "S16": [0.41, 1.51, 3.27], "S44": [-1.17, -1.3, 3.29], "O163": [-1.64, -2.29, -2.63], "Hf80": [-0.68, -0.54, -3.78], "O140": [2.8, -2.69, -0.07], "O97": [-2.55, -2.9, 0.43], "O103": [-1.53, 3.01, -2.0], "O131": [-3.6, 1.86, -0.5], "S14": [1.96, -1.23, 3.37], "O125": [-1.94, 3.73, 0.37], "O96": [-3.82, -1.52, -1.23], "O165": [0.18, -4.44, -0.61], "Hf68": [-0.48, 4.52, -0.77], "Hf61": [-0.13, -3.77, -2.66], "Hf49": [-4.68, 0.4, -1.38], "Hf90": [2.29, -4.59, -0.54], "O134": [-4.54, -0.23, -3.45], "O109": [-6.03, 0.85, 0.29], "O152": [6.25, -0.74, -1.49], "O115": [-6.02, 1.81, -2.16]}}, "change of HSE06's formation energy in a cell of twice the area, eV": 0.02}, {"charge": "0", "formation_energy_eV": {"HSE06": -0.76, "HISS": -0.6, "r²SCAN": -0.84}, "in_HSE06": {"net_spin_moment_mu_B": 0, "atoms": [{"atom": "O199", "bonds_angstrom": {"Hf76": 2.09, "Hf81": 2.139, "Hf82": 2.175}, "bond_angles_degrees": [88.6, 106.8, 145.5], "iao_charge": -0.79}, {"atom": "Hf49", "bonds_angstrom": {"O131": 2.009, "O115": 2.089, "O152": 2.102, "O96": 2.104, "O134": 2.184, "O109": 2.192}, "iao_charge": 1.57, "iao_charge_in_the_clean_stack": 1.61}, {"atom": "O189", "bonds_angstrom": {"H196": 0.957, "Hf81": 2.152, "Hf82": 2.201}, "bond_angles_degrees": [87.5, 118.3, 125.4], "iao_charge": -0.77, "iao_charge_in_the_clean_stack": -0.79}, {"atom": "Hf81", "bonds_angstrom": {"O147": 2.005, "O142": 2.034, "O97": 2.102, "O199": 2.139, "O189": 2.152, "O163": 2.218, "O96": 2.429}, "iao_charge": 1.51, "iao_charge_in_the_clean_stack": 1.51}, {"atom": "O136", "bonds_angstrom": {"S14": 1.48, "Hf76": 2.397}, "bond_angles_degrees": [175.8], "iao_charge": -0.83, "iao_charge_in_the_clean_stack": -0.84}, {"atom": "Hf82", "bonds_angstrom": {"O146": 2.026, "O103": 2.073, "O142": 2.107, "O199": 2.175, "O189": 2.201, "O131": 2.247, "O125": 2.33}, "iao_charge": 1.55, "iao_charge_in_the_clean_stack": 1.57}], "new_bonds_angstrom": {"S14–O136": 1.48, "Hf76–O199": 2.09, "Hf81–O199": 2.14, "Hf82–O199": 2.17}, "broken_bonds_angstrom": {"Hf49–O189": 3.28, "Hf81–O136": 4.25, "Hf82–O136": 4.86}, "largest_move_of_a_host_atom_angstrom": {"within 5 Å": 2.86, "beyond": 0.53}, "included_correction_for_periodic_images_eV": 0.0, "near_atoms_angstrom": {"O199": [0.0, 0.0, 0.0], "Hf76": [1.85, -0.85, -0.47], "Hf81": [-1.5, -1.39, -0.64], "Hf82": [-1.39, 1.62, -0.43], "O189": [-2.27, 0.02, 0.8], "O147": [0.28, -2.1, -1.22], "O142": [-1.76, 0.18, -1.92], "O146": [0.39, 2.59, -0.4], "O136": [1.88, -1.12, 1.91], "O135": [2.65, 1.11, -1.15], "H196": [-3.19, 0.09, 1.05], "O117": [2.29, -1.02, -2.4], "O164": [0.53, 1.06, -3.28], "S16": [0.44, 1.53, 3.27], "S44": [-1.15, -1.28, 3.29], "O140": [2.73, -2.7, -0.07], "Hf80": [-0.68, -0.58, -3.75], "O97": [-2.52, -2.91, 0.38], "O103": [-1.54, 2.99, -1.98], "O163": [-1.7, -2.32, -2.64], "O131": [-3.62, 1.86, -0.49], "S14": [1.99, -1.21, 3.39], "O125": [-1.96, 3.72, 0.4], "O96": [-3.85, -1.51, -1.24], "Hf49": [-4.7, 0.41, -1.37], "O134": [-4.55, -0.23, -3.45], "O109": [-6.06, 0.85, 0.3], "O152": [6.22, -0.73, -1.5], "O115": [-6.02, 1.82, -2.16]}}, "change of HSE06's formation energy in a cell of twice the area, eV": 0.01, "higher_forms_without_the_electronic_search": {"HSE06": [{"eV_higher": 0.03, "net_spin_moment_mu_B": 0, "new_bonds_angstrom": {"S14–O136": 1.48, "Hf76–O199": 2.19, "Hf81–O199": 2.11, "Hf82–O199": 2.19}, "broken_bonds_angstrom": {"Hf81–O136": 4.3, "Hf82–O136": 4.9}}], "r²SCAN": [{"eV_higher": 0.14, "net_spin_moment_mu_B": 0, "new_bonds_angstrom": {"S44–O136": 1.49, "Hf76–O199": 2.14, "Hf81–O199": 2.16, "Hf82–O199": 2.18}, "broken_bonds_angstrom": {"Hf76–O136": 3.63, "Hf82–O136": 4.38}}, {"eV_higher": 0.77, "net_spin_moment_mu_B": 0, "new_bonds_angstrom": {"Hf76–O199": 2.13, "Hf80–O147": 2.31, "Hf82–O199": 2.34, "O136–O199": 1.5}, "broken_bonds_angstrom": {"Hf49–O189": 2.98, "Hf82–O136": 3.48}}, {"eV_higher": 1.34, "net_spin_moment_mu_B": 0, "new_bonds_angstrom": {"Hf76–O199": 2.29, "Hf80–O147": 2.18, "Hf82–O199": 2.13, "O146–O199": 1.5}, "broken_bonds_angstrom": {"Hf49–O189": 3.34, "Hf82–O136": 3.72}}, {"eV_higher": 1.38, "net_spin_moment_mu_B": 0, "new_bonds_angstrom": {"Hf66–O199": 2.19, "Hf80–O147": 2.41, "Hf82–O199": 2.24, "O146–O199": 1.49}, "broken_bonds_angstrom": {"Hf66–O146": 3.24, "Hf82–O125": 3.47}}, {"eV_higher": 1.97, "net_spin_moment_mu_B": 0, "new_bonds_angstrom": {"Hf64–O199": 2.42, "Hf66–O199": 2.38, "Hf80–O147": 2.46, "Hf82–O199": 2.22, "O146–O199": 1.5}}, {"eV_higher": 2.16, "net_spin_moment_mu_B": 0, "new_bonds_angstrom": {"Hf55–O199": 2.38, "Hf66–O199": 2.15, "Hf76–O199": 2.2, "Hf87–O199": 2.29, "O135–O199": 1.49}, "broken_bonds_angstrom": {"Hf55–O135": 3.84, "Hf87–O135": 2.87}}, {"eV_higher": 2.32, "net_spin_moment_mu_B": 0, "new_bonds_angstrom": {"Hf55–O199": 2.27, "Hf64–O199": 2.23, "Hf66–O199": 2.77, "Hf82–O199": 2.82, "O164–O199": 1.51}}]}}, {"charge": "−1", "formation_energy_eV": {"HSE06": 2.01, "HISS": 2.32, "r²SCAN": 1.35}, "in_HSE06": {"net_spin_moment_mu_B": 1, "atoms": [{"atom": "O199", "bonds_angstrom": {"Hf76": 2.116, "Hf82": 2.131, "Hf81": 2.243}, "bond_angles_degrees": [91.5, 95.1, 148.8], "iao_charge": -0.69}, {"atom": "O136", "bonds_angstrom": {"Hf81": 2.09, "Hf76": 2.207}, "bond_angles_degrees": [96.9], "iao_charge": -0.57, "iao_charge_in_the_clean_stack": -0.84}, {"atom": "Hf82", "bonds_angstrom": {"O103": 2.033, "O146": 2.065, "O142": 2.093, "O199": 2.131, "O131": 2.198, "O189": 2.282, "O125": 2.372}, "iao_charge": 1.56, "iao_charge_in_the_clean_stack": 1.57}], "new_bonds_angstrom": {"Hf76–O199": 2.12, "Hf80–O147": 2.24, "Hf81–O199": 2.24, "Hf82–O199": 2.13}, "broken_bonds_angstrom": {"Hf82–O136": 4.0}, "largest_move_of_a_host_atom_angstrom": {"within 5 Å": 1.79, "beyond": 0.22}, "hirshfeld_spins": {"O136": 0.67, "O199": 0.29}, "hyperfine_couplings_MHz": [{"atom": "O136", "isotope": "O-17", "isotropic": -49.3, "principal_values": [-271.6, 61.1, 62.5]}, {"atom": "O199", "isotope": "O-17", "isotropic": -84.3, "principal_values": [-188.3, -32.8, -31.8]}, {"atom": "Hf82", "isotope": "Hf-177", "isotropic": 13.5, "principal_values": [11.1, 11.6, 18.0]}, {"atom": "Hf76", "isotope": "Hf-177", "isotropic": -13.0, "principal_values": [-13.9, -12.9, -12.2]}], "localised_orbitals": [{"eV": -0.54, "spin": "up", "filling": 1.0, "share_on_the_near_atoms": 0.73, "largest_shares": {"O199": 0.28, "O146": 0.2, "O136": 0.16, "O149": 0.06}}], "included_correction_for_periodic_images_eV": 0.05, "near_atoms_angstrom": {"O199": [0.01, 0.32, -0.06], "O136": [0.23, -1.63, 0.68], "Hf76": [1.77, -0.71, -0.61], "Hf81": [-1.38, -1.35, -0.63], "Hf82": [-1.47, 1.78, -0.53], "O147": [0.27, -1.52, -1.9], "O189": [-2.56, 0.05, 0.49], "O142": [-1.83, 0.25, -1.92], "O146": [0.32, 2.79, -0.44], "H196": [-2.64, -0.06, 1.43], "O135": [2.61, 1.27, -1.21], "O164": [0.54, 1.17, -3.28], "S16": [0.51, 1.14, 3.32], "O117": [2.55, -0.89, -2.46], "O140": [2.66, -2.51, -0.11], "Hf80": [-0.66, -0.51, -3.67], "S44": [-1.09, -1.62, 3.34], "O103": [-1.55, 3.13, -2.05], "O131": [-3.65, 2.07, -0.56], "O125": [-2.0, 3.93, 0.32]}}, "change of HSE06's formation energy in a cell of twice the area, eV": 0.04, "higher_forms_without_the_electronic_search": {"HSE06": [{"eV_higher": 0.27, "net_spin_moment_mu_B": 1, "new_bonds_angstrom": {"Hf50–O115": 2.38, "Hf52–O143": 2.51, "Hf58–O159": 2.56, "Hf62–O103": 2.82, "Hf62–O146": 2.17, "Hf66–O199": 2.24, "Hf68–O199": 2.13, "Hf72–O114": 2.34, "Hf82–O199": 2.06, "O125–H198": 0.99}, "broken_bonds_angstrom": {"Hf50–O151": 3.03, "Hf66–O146": 5.3, "Hf68–O146": 3.35, "Hf82–O125": 3.77, "O97–H198": 1.74}}], "r²SCAN": [{"eV_higher": 0.16, "net_spin_moment_mu_B": 1, "new_bonds_angstrom": {"Hf50–O115": 2.37, "Hf58–O159": 2.52, "Hf62–O103": 2.81, "Hf62–O146": 2.16, "Hf66–O199": 2.24, "Hf68–O199": 2.14, "Hf72–O114": 2.31, "Hf82–O199": 2.07, "O125–H198": 1.0}, "broken_bonds_angstrom": {"Hf66–O146": 5.29, "Hf68–O146": 3.34, "Hf82–O125": 3.77, "O97–H198": 1.71}}]}}, {"charge": "−2", "formation_energy_eV": {"HSE06": 3.15, "HISS": 3.58, "r²SCAN": 2.06}, "in_HSE06": {"net_spin_moment_mu_B": 0, "atoms": [{"atom": "O199", "bonds_angstrom": {"Hf82": 2.093, "Hf68": 2.125, "Hf66": 2.185}, "bond_angles_degrees": [90.0, 99.8, 149.6], "iao_charge": -0.81}, {"atom": "Hf66", "bonds_angstrom": {"O135": 2.055, "O154": 2.08, "O119": 2.085, "O149": 2.085, "O199": 2.185, "O133": 2.27, "O184": 2.336}, "iao_charge": 1.48, "iao_charge_in_the_clean_stack": 1.5}, {"atom": "O146", "bonds_angstrom": {"Hf82": 1.977, "Hf62": 2.071}, "bond_angles_degrees": [108.1], "iao_charge": -0.83, "iao_charge_in_the_clean_stack": -0.76}, {"atom": "Hf68", "bonds_angstrom": {"O165": 2.02, "O125": 2.039, "O184": 2.091, "O199": 2.125, "O103": 2.141, "O149": 2.239, "O177": 2.411}, "iao_charge": 1.51, "iao_charge_in_the_clean_stack": 1.52}, {"atom": "Hf82", "bonds_angstrom": {"O146": 1.977, "O199": 2.093, "O103": 2.109, "O142": 2.125, "O136": 2.194, "O189": 2.347, "O131": 2.462}, "iao_charge": 1.5, "iao_charge_in_the_clean_stack": 1.57}, {"atom": "O125", "bonds_angstrom": {"H198": 0.989, "Hf68": 2.039, "Hf62": 2.179}, "bond_angles_degrees": [110.6, 115.7, 121.6], "iao_charge": -0.75, "iao_charge_in_the_clean_stack": -0.83}, {"atom": "O97", "bonds_angstrom": {"Hf81": 2.032, "Hf78": 2.045}, "bond_angles_degrees": [115.3], "iao_charge": -0.83, "iao_charge_in_the_clean_stack": -0.79}, {"atom": "H198", "bonds_angstrom": {"O125": 0.989}, "iao_charge": 0.38, "iao_charge_in_the_clean_stack": 0.39}], "new_bonds_angstrom": {"Hf50–O115": 2.35, "Hf62–O103": 2.74, "Hf62–O146": 2.07, "Hf66–O199": 2.19, "Hf68–O199": 2.13, "Hf72–O114": 2.32, "Hf82–O199": 2.09, "O125–H198": 0.99}, "broken_bonds_angstrom": {"Hf66–O146": 5.15, "Hf68–O146": 3.19, "Hf82–O125": 3.75, "O97–H198": 1.72}, "largest_move_of_a_host_atom_angstrom": {"within 5 Å": 3.05, "beyond": 0.97}, "included_correction_for_periodic_images_eV": 0.16, "near_atoms_angstrom": {"O136": [-0.18, 0.01, 0.22], "Hf76": [1.71, -0.71, -0.53], "Hf82": [-1.42, 1.69, -0.46], "Hf81": [-1.69, -1.43, -0.66], "O147": [0.19, -1.93, -1.27], "O142": [-1.69, 0.21, -1.95], "O199": [0.36, 2.78, -0.28], "O189": [-2.95, 0.1, 0.34], "O135": [2.55, 1.26, -1.12], "H196": [-3.03, 0.36, 1.26], "O117": [2.14, -0.86, -2.42], "S16": [0.43, 1.12, 3.28], "O164": [0.5, 1.28, -3.23], "O140": [2.62, -2.48, 0.04], "Hf80": [-0.67, -0.43, -3.7], "O146": [-2.46, 2.86, 0.75], "S44": [-1.16, -1.65, 3.28], "O97": [-2.6, -3.01, 0.24], "O103": [-1.5, 3.28, -1.84], "Hf66": [2.34, 3.31, -1.06], "O165": [0.28, -4.35, -0.71], "O131": [-3.7, 2.08, -1.29], "Hf68": [-0.35, 4.72, -0.75], "O184": [0.8, 4.37, -2.46], "O149": [1.67, 4.83, 0.21], "H198": [-2.2, -4.68, 0.22], "O119": [2.75, 3.13, -3.09], "O154": [4.32, 3.1, -0.48], "Hf62": [-3.73, 4.02, -0.41], "Hf78": [-4.47, -3.45, -0.45], "O125": [-2.08, 5.33, 0.14], "O177": [-1.42, -5.06, -2.54], "O133": [3.39, 5.2, -1.74]}}, "change of HSE06's formation energy in a cell of twice the area, eV": 0.05, "higher_forms_without_the_electronic_search": {"r²SCAN": [{"eV_higher": 0.62, "net_spin_moment_mu_B": 0, "new_bonds_angstrom": {"Hf76–O199": 2.04, "Hf80–O147": 2.22, "Hf81–O199": 2.2, "Hf82–O199": 2.02}, "broken_bonds_angstrom": {"Hf49–O189": 3.43, "Hf81–O96": 3.03, "Hf82–O136": 4.15}}, {"eV_higher": 0.7, "net_spin_moment_mu_B": 0, "new_bonds_angstrom": {"Hf76–O199": 2.11, "Hf80–O147": 2.19, "Hf81–O199": 2.19, "Hf82–O199": 2.02}, "broken_bonds_angstrom": {"Hf81–O96": 2.94, "Hf82–O136": 4.19}}, {"eV_higher": 1.05, "net_spin_moment_mu_B": 0, "new_bonds_angstrom": {"Hf66–O199": 2.11, "Hf76–O199": 2.43, "Hf80–O147": 2.26, "Hf82–O199": 2.05}, "broken_bonds_angstrom": {"Hf66–O146": 3.78, "Hf82–O125": 3.88}}]}}], "to_add_to_HSE06's_formation_energies_eV": {"with O from amorphous HfO₂ that is in equilibrium with the element Hf": 5.25}, "charges_tried_and_not_held": {"r²SCAN": {"+1": "a hole lay in the stack's own filled states, wholly or in part"}}, "agreement_of_the_functionals": {"formation_energies_of_one_sign": "5 of 5"}, "run_times": ["r²SCAN relaxation in our DFT code, 24 runs (198 to 199 atoms): 98 to 611 s each on 16 vCPUs (AMD EPYC, AMD EPYC 9755, Intel Xeon, Intel Xeon 6975P-C, Intel Xeon Platinum 8259CL).", "search of the defect's forms with the learned potential PET-MAD, 2 runs (199 atoms): 348 to 484 s each on 16 vCPUs (AMD EPYC).", "r²SCAN single point with a search for lower states in our DFT code, 4 runs (198 to 199 atoms): 346 to 608 s each on 16 vCPUs (AMD EPYC).", "r²SCAN rough single points on the proposed forms in our DFT code, 8 runs (199 atoms): 125 to 241 s each on 16 vCPUs (AMD EPYC, AMD EPYC 9755, Intel Xeon, Intel Xeon 6975P-C).", "relaxations with a learned potential, and not DFT, 6 runs (199 atoms): 9 to 15 s each on one shared H100.", "HSE06 relaxation in our DFT code, 7 runs (198 to 199 atoms): 642 to 4,948 s each on 16 vCPUs (AMD EPYC, Intel Xeon).", "HSE06 single point with a search for lower states in our DFT code (198 atoms): 58 s on one H200.", "HSE06 relaxation in our DFT code, 7 runs (199 to 397 atoms): 27 to 156 s each on one H100.", "HSE06 single point with a search for lower states in our DFT code, 6 runs (199 atoms): 51 to 64 s each on one H100.", "HISS single point with a search for lower states in our DFT code, 6 runs (198 to 199 atoms): 71 to 92 s each on one H100.", "TASK single point with a search for lower states in our DFT code, 5 runs (199 atoms): 17 to 36 s each on one H100.", "TASK single point with a search for lower states in our DFT code (198 atoms): 451 s on 16 vCPUs (AMD EPYC).", "r²SCAN relaxation in our DFT code (198 atoms): 17 s on one H100.", "HSE06 relaxation in our DFT code (396 atoms): 50 s on one H200."]}